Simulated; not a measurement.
{"formula": "YFe2AsN", "space_group": "Cmcm", "property": "magnetocrystalline anisotropy and orbital moments", "method": {"name": "r²SCAN with spin–orbit coupling, in the projected form, by second variation, summed by tetrahedra, without the spins' canting", "program": "dft", "known_error": "On 20 ferromagnetic metals in our tests, given their measured structures and orders, it had the measured easy direction for 16 and the anisotropy constant within a factor of two for 10, but another order can reverse its sign. r²SCAN has no unique form for spins that can tilt. On 60 random magnets with small cells, in the DFT code but with smearing, older PAW data and coarser k-meshes, the spin–orbit part in its multicollinear form, which we trust less, differed from the projected form's by a median of 21%, and had the other sign for 6."}, "notes": ["The anisotropy is for 0 K, and includes the dipolar energy. We haven't tested the orbital moments against measurements.", "The remaining notes are on the crystal's structure and ground state.", "r²SCAN can give a metal moments that are too large, or that the real one lacks, and can choose the wrong order."], "structure": {"cell": {"a": 3.539, "b": 11.036, "c": 7.206}, "sites": [["Y", "4c", 0, 0.4657, 0.25], ["Fe", "8f", 0, 0.168, 0.044], ["As", "4c", 0, 0.7349, 0.25], ["N", "4a", 0, 0, 0]], "relaxed_in": "r²SCAN", "starting_structure": "a calculated one, made by putting other elements into a structure from the Materials Project or the Crystallography Open Database and relaxing it with the learned potential PET-OMat"}, "values": {"anisotropy_constant_MJ_per_m3": 0.62, "anisotropy_energy_meV_per_magnetic_atom": 0.14, "easy_axis": "b", "hard_axis": "c", "direction_is_clear_of_the_k_point_error": true, "orbital_moments_μB": {"spins along b": {"Fe": 0.06}, "spins along a": {"Fe": 0.057}}}, "ground_state": {"method": "r²SCAN", "program": "dft", "energy_above_hull_meV_per_atom": 27, "magnetic_order": "antiferromagnetic"}, "notes_on_the_results": {"notes": ["In the calculated order, spins are parallel out to 2.61 Å, and opposed in all of the Fe–Fe pairs at 2.97 Å and in none at 3.54 Å. The real crystal's pattern can be another.", "Spin–orbit coupling is added to the collinear state by second variation. In r²SCAN the spin moments within atomic spheres are Fe ±2.39 μB.", "The easiest direction is b. Spins along a cost 0.136 meV per magnetic atom more, and along c, the hardest, 0.160. The barrier between the first two is K = 0.62 MJ/m³, to within about 0.04 from the k-points and how they are summed.", "In meV per magnetic atom, the energy along a less that along b is made of +0.174 from spin–orbit coupling in second variation with smearing, −0.017 from removing the smearing and −0.021 from the dipolar fields between the atoms (without a sample's shape). Half the change in each element's spin–orbit energy is Y −0.020, Fe +0.195, As +0.004, N −0.007. That splits what two elements cause together equally between them, and would add up to the first part if second order were exact.", "Orbital moments are means over a site's atoms, projected on orthogonalised (Löwdin) atomic orbitals, in second variation, and positive where parallel to the atom's spin.", "The dipolar part is summed over the spin density of the run without spin–orbit coupling. It leaves out each atom's field on itself, taking an atom to be all the points that lie nearest to it. With touching spheres as the atoms, it would be −0.026 meV per magnetic atom, in place of −0.021.", "In its projected form, r²SCAN sees the spin density only along the direction that is being tested, so a tilt of the spins away from that direction has no exchange field. Symmetry lets the spins cant when they lie along some of these directions. The projected form leaves out the energy of that canting, which can exceed the whole anisotropy, and reverse its sign.", "The finest k-mesh has 1,296 points. The directions' energies are summed on it by tetrahedra, which have no smearing but converge more slowly with the k-mesh. The density, the spin and orbital moments and the elements' shares have a Gaussian smearing of 0.1 eV. The PAW data and the cutoff, of 561 eV, are the defaults of the DFT code."]}, "run_times": {"this_property": ["r²SCAN single point (20 atoms, 162 k-points, spin-polarised): 97 s on 8 vCPUs (Intel Xeon).", "NumPy and SciPy, dipolar sum over the spin density: 18 s on 8 vCPUs (Intel Xeon).", "r²SCAN single point with force-theorem magnetic anisotropy, continued from the converged state (20 atoms, 162 k-points, 1,296-point k-mesh for the non-self-consistent bands, spin-polarised): 14 min on 8 vCPUs (Intel Xeon).", "Together these used 2.2 vCPU-hours."]}}